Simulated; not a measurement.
{"formula": "FrCuCl4", "space_group": "C2/c", "property": "relaxed structure and formation energy", "method": {"name": "r²SCAN+rVV10", "program": "dft", "known_error": "On compounds with a large volume per atom in our tests, it missed measured formation enthalpies by 0.06 eV per atom and volumes by 1.7% on average."}, "notes": ["The values with spin–orbit coupling rest on a further run, with no atom moved. All the others leave it out.", "The hull is built from a list of measured and predicted phases of these elements, in the same method. Most of those were relaxed by a learned potential and then loosely by DFT, which in a few left the potential's cell as it was.", "A label such as Cl1 counts that element's sites, in the structure's order.", "The formation energy is relative to bcc Fr (a calculated form, as the solid has never been made), fcc Cu and Cl₂ molecules.", "Our list of phases has no other structure of this formula, so none was compared.", "Nearly all the compounds of Fr from which the hull is built are copies of like elements' compounds, so a missing competing phase is likelier than usual.", "r²SCAN binds monovalent Cu in halides too weakly against divalent Cu and the metal, by 0.3 to 0.5 eV for each Cu atom in our tests against measurement. So it makes the real CuCl, CuBr and CuI unstable, and halides with less Cu too stable.", "Francium has no stable isotope, so this crystal is radioactive."], "caution": "Some of these results are doubtful; see the notes after them.", "structure": {"cell": {"a": 14.348, "b": 6.489, "c": 7.779, "beta": 106.31}, "sites": [["Fr", "4e", 0, 0.1793, 0.25], ["Cu", "4c", 0.25, 0.25, 0], ["Cl", "8f", 0.0978, 0.3265, 0.8965], ["Cl", "8f", 0.2124, 0.0238, 0.6285]], "relaxed_in": "r²SCAN+rVV10", "before_relaxation": {"source": "a guess, made by putting other elements into another crystal's structure, with its cell estimated from like compounds, by learned potentials and a fit to DFT's volumes", "space_group": "C2/c", "cell": {"a": 12.891, "b": 6.282, "c": 9.903, "beta": 104.55}, "sites": [["Fr", "4e", 0, 0.2348, 0.25], ["Cu", "4c", 0.25, 0.25, 0], ["Cl", "8f", 0.0762, 0.267, 0.9266], ["Cl", "8f", 0.2333, 0.0082, 0.6408]]}}, "values": {"formation_energy_eV_per_atom": -1.212, "energy_above_hull_meV_per_atom": 34, "band_gap_eV": 0.81, "gap_is_direct": false, "least_direct_gap_eV": 0.83, "density_g_per_cm3": 4.09, "volume_Å3_per_atom": 28.96, "magnetic_order": "none", "formation_energy_with_spin_orbit_eV_per_atom": -1.212, "band_gap_with_spin_orbit_eV": 0.8, "least_direct_gap_with_spin_orbit_eV": 0.82, "dimensions_of_bonding": 3, "is_polar": false, "nearest_neighbours_Å": {"Cu–Cl": 2.16, "Fr–Cl": 3.55}, "neighbours": {"Fr": "10 Cl at 3.55 to 3.73 Å [2 more Cl at 4.41 Å]", "Cu": "6 Cl (2 at 2.16, 2 at 2.18 and 2 at 3.15 Å) [CuCl₄ square]", "Cl1": "1 Cu at 2.16 Å and 3 Fr (1 at 3.55, 1 at 3.56 and 1 at 3.62 Å)", "Cl2": "2 Cu at 2.18 and 3.15 Å (143° apart) and 2 Fr at 3.68 and 3.73 Å"}, "lowest_mixture_of_other_formulas": [{"formula": "FrCuCl3", "space_group": "P6_122", "share_of_atoms": 0.625, "formation_energy_eV_per_atom": -1.452, "structure_is_by_analogy": true}, {"formula": "FrCl5", "space_group": "C2/m", "share_of_atoms": 0.25, "formation_energy_eV_per_atom": -0.95, "structure_is_by_analogy": true}, {"formula": "CuCl2", "space_group": "C2/m", "share_of_atoms": 0.125, "formation_energy_eV_per_atom": -0.804, "structure_is_from": "the Materials Project"}], "energy_above_that_mixture_meV_per_atom": 34}, "notes_on_the_results": {"notes": ["DFT reaches this structure both by itself and after a learned potential has taken the relaxation's first steps. No distortion of lower symmetry was looked for, except any that an order of spins or orbitals brings, so the crystal may be unstable against one.", "The crystal's relaxation moved far from the starting structure.", "Through its 6 Cl, Cu shares corners with 4 Cu (Cu–Cl–Cu 143°). That count leaves out Fr.", "No lower state came from starting with parallel or opposed spins.", "The band gap is indirect, from a point near k = (1, 0.24, 0) to a point near k = (0.41, 0, −0.45). The least direct gap lies at a point near k = (1, 0.33, 0). Here k is in the reciprocal axes of the conventional cell.", "At its size, the gap in r²SCAN+rVV10 is typically 20 to 40% too narrow, by our tests, and can be under half the real one."]}, "run_times": {"relaxation_and_ground_state": ["The learned potential PET-MAD, first guess at the structure, which DFT may not use (12 atoms): 16 s on 4 vCPUs (Intel Xeon).", "r²SCAN+rVV10 single point, 4 runs (12 atoms): from 30 s (60 k-points, light settings) to 1.7 min (30 k-points, spin-polarised) on 4 vCPUs (Intel Xeon), summing to 4.6 min.", "r²SCAN+rVV10 single point, 4 runs (12 atoms): from 20 s (128 k-points) to 46 s (60 k-points, spin-polarised, light settings) on 16 vCPUs (Intel Xeon), summing to 1.9 min.", "r²SCAN+rVV10 relaxation, 4 runs (12 atoms): from 12 s (30 k-points, 2 steps) to 5.3 min (72 k-points, 21 steps) on 16 vCPUs, summing to 11 min.", "r²SCAN+rVV10 single point with band energies, 2 runs (12 atoms, 72 k-points): 25 s (bands at 47 k-points) and 31 s (bands at 117 k-points) on 16 vCPUs (Intel Xeon).", "r²SCAN+rVV10+SOC single point with band energies (12 atoms, 48 k-points, bands at 14 k-points): 89 s on 16 vCPUs (Intel Xeon).", "Together these used 4.3 vCPU-hours."]}}